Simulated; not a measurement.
{"formula": "CrNb2O6", "space_group": "C2/c", "property": "electric field gradients and quadrupole couplings", "method": {"name": "r²SCAN+U (U = 1 eV on Cr)", "program": "dft", "known_error": "In our tests on 74 crystals, none a known magnet or with a U, 83 quadrupole couplings lay typically 10% from the measured ones, but small ones can be far off, and in four salts with nearly degenerate d orbitals Fe's Mössbauer splittings were mostly 1.6 to 3 times too large."}, "notes": ["The gradients are for atoms at rest. Vzz is the tensor's principal value of largest size. A coupling is the size of eQVzz/h, for the isotope's tabulated quadrupole moment Q (Stone, IAEA, INDC(NDS)-0833, 2021). A site's number counts its element's sites in the structure's order.", "The gradients are those of the magnetic state, whose order, uneven filling of the orbitals or slight distortion can give a site a gradient or an asymmetry that the structure's symmetry forbids. Where it makes a site's atoms differ, the largest is given. An NQR line leaves out the hyperfine field of that order, which would split it.", "The remaining notes are on the crystal's structure and ground state.", "In our tests on oxides, the gap in r²SCAN with a U missed measured ones by 0.5 eV on average, and was about as often too wide as too narrow.", "r²SCAN+U can choose the wrong magnetic order, or give one to a crystal that really has none."], "caution": "Some of these results are doubtful; see the notes after them.", "structure": {"cell": {"a": 17.575, "b": 4.744, "c": 5.741, "beta": 99.62}, "sites": [["Cr", "4e", 0, 0.004, 0.25], ["Nb", "8f", 0.1712, 0.249, 0.6391], ["O", "8f", 0.0776, 0.0493, 0.5381], ["O", "8f", 0.1403, 0.4801, 0.8587], ["O", "8f", 0.2231, 0.0411, 0.3514]], "relaxed_in": "r²SCAN+U (U = 1 eV on Cr)", "starting_structure": "a calculated one from the Open Quantum Materials Database"}, "values": {"sites": {"Cr": {"Vzz_1e21_V_per_m2": 4.5, "asymmetry": 0.26, "isotope": "53Cr", "quadrupole_coupling_size_MHz": 16.3, "highest_NQR_line_MHz": 8.25}, "Nb": {"Vzz_1e21_V_per_m2": 4.4, "asymmetry": 0.68, "Vzz_axis": "at 41° to its shortest bond (to O)", "isotope": "93Nb", "quadrupole_coupling_size_MHz": 34.0, "highest_NQR_line_MHz": 5.46}, "O1": {"Vzz_1e21_V_per_m2": -1.97, "asymmetry": 0.94, "isotope": "17O", "quadrupole_coupling_size_MHz": 1.22, "highest_NQR_line_MHz": 0.326}, "O2": {"Vzz_1e21_V_per_m2": 1.61, "asymmetry": 0.3, "isotope": "17O", "quadrupole_coupling_size_MHz": 0.995, "highest_NQR_line_MHz": 0.293}, "O3": {"Vzz_1e21_V_per_m2": -3.37, "asymmetry": 0.57, "isotope": "17O", "quadrupole_coupling_size_MHz": 2.09, "highest_NQR_line_MHz": 0.593}}}, "ground_state": {"method": "r²SCAN+U", "program": "dft", "energy_above_hull_meV_per_atom": 50, "magnetic_order": "antiferromagnetic"}, "notes_on_the_results": {"notes": ["By Löwdin's projections, Nb's d orbitals hold 3.01 electrons, and dxy + dx²−y² − (dxz + dyz)/2 − dz² is +0.05, with z along the axis of Vzz. These counts move charge from anions to cations, so they compare only between sites with like neighbours, and to about 0.03 electron. A positive imbalance makes Vzz more positive, but uneven p orbitals, which aren't counted, often outweigh it.", "Where the asymmetry is near 1, Vzz's sign and axis say little.", "The remaining notes are on the crystal's structure and ground state.", "Another structure of this formula, one built by analogy with a form of CrTa₂O₆, in space group P4_2/mnm, lies 46 meV per atom below the crystal.", "The electrons with a U may settle in several states, and this is the lowest that a search found in this cell."]}, "run_times": {"this_property": ["r²SCAN+U single point with electric field gradients (36 atoms, 96 k-points, spin-polarised): 41 s on 16 vCPUs (AMD EPYC).", "r²SCAN+U single point (36 atoms, 96 k-points, spin-polarised): 66 s on 16 vCPUs (AMD EPYC).", "Together these used 29 vCPU-minutes."]}}